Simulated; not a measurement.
{"formula": "Sr2P4O12·6H2O", "space_group": "P-1", "property": "refractive index and optical absorption", "method": {"name": "r²SCAN by independent particles, moved to HSE06's gap, without excitons, local fields, phonons or spin–orbit coupling", "program": "dft", "known_error": "In our tests on 54 crystals with direct gaps over 1.2 eV, it missed the refractive index measured below the gap by 3% on average, while Abbe numbers were about a quarter too high, and absorption near the edge was often only half the measured."}, "notes": ["The onsets share the error of HSE06's gap. In our tests on 19 crystals other than halides to which it gave over 6 eV, HSE06 missed the measured gap, mostly an edge of absorption, by 0.65 eV on average, and was usually too narrow.", "The remaining notes are on the crystal's structure and ground state.", "A real form can lie above another if it is made at high pressure or temperature. DFT can also misrank two forms, as r²SCAN puts rutile above anatase, and hcp Co above bcc.", "The gap in r²SCAN is typically 20 to 30% too narrow, by our tests."], "caution": "The crystal's structure or ground state is in some doubt; see the notes after the results.", "values": {"refractive_index_at_long_wavelengths": 1.54, "electronic_permittivity": 2.36, "refractive_index_at_589_nm": 1.55, "refractive_index_at_589_nm_by_polarisation": {"nearly perpendicular to the bc plane": 1.54, "at 7° from c": 1.54, "at 15° from b": 1.56}, "birefringence_at_long_wavelengths": 0.027, "birefringence_at_589_nm": 0.027, "abbe_number": 85, "onset_of_direct_absorption_at_1_per_μm_eV": 7.91, "onset_above_band_gap_eV": 0.52, "onset_of_direct_absorption_at_10_per_μm_eV": 9.18, "direct_absorption_at_589_nm_per_μm": 0, "efficiency_of_an_ideal_solar_cell_0.5_μm_thick_by_direct_absorption_percent": 0.0}, "structure": {"cell": {"a": 6.619, "b": 7.335, "c": 8.575, "alpha": 102.09, "beta": 109.91, "gamma": 95.34}, "sites": [["Sr", "2i", 0.096, 0.254, 0.1912], ["H", "2i", 0.2308, 0.5107, 0.7409], ["H", "2i", 0.2518, 0.4664, 0.913], ["H", "2i", 0.3411, 0.3264, 0.5716], ["H", "2i", 0.2824, 0.1441, 0.8973], ["H", "2i", 0.3432, 0.5317, 0.5556], ["H", "2i", 0.4772, 0.2958, 0.0415], ["P", "2i", 0.2593, 0.8037, 0.2608], ["P", "2i", 0.3435, 0.9077, 0.6263], ["O", "2i", 0.1393, 0.8974, 0.1274], ["O", "2i", 0.195, 0.9169, 0.7227], ["O", "2i", 0.2018, 0.8875, 0.4274], ["O", "2i", 0.2426, 0.5713, 0.8577], ["O", "2i", 0.2442, 0.4127, 0.5332], ["O", "2i", 0.2354, 0.5951, 0.2239], ["O", "2i", 0.3177, 0.2591, 0.9897], ["O", "2i", 0.4813, 0.1193, 0.6759], ["O", "2i", 0.4946, 0.7677, 0.6383]], "relaxed_in": "r²SCAN", "starting_structure": "a measured one from the Crystallography Open Database"}, "ground_state": {"method": "r²SCAN", "program": "dft", "energy_above_hull_meV_per_atom": 25, "magnetic_order": "none"}, "notes_on_the_results": {"notes": ["Every transition is moved up by 1.21 eV, which makes the least direct gap 7.46 eV, as in HSE06. The band gap in HSE06 is 7.39 eV, and without phonons nothing is absorbed between the two.", "The transition across r²SCAN's least direct gap, at Γ, is forbidden or nearly so: its Kane energy 2|p|²/m is under 0.01 eV. The first transition at that point whose mean Kane energy is 1 eV or more lies 0.82 eV higher.", "Direct absorption that is under 1 per μm, but can still matter in a thick piece, begins at the least direct gap of 7.46 eV.", "Some polarisation reaches 1 per μm at 7.75 eV, and at 8.09 eV all of them do, a spread of 0.34 eV. The first polarisation lies at 18° from c and the last at 25° from b, 68° apart.", "Up to 14 eV, the mean ε₂, smoothed, has a peak of 2.7 at 11.2 eV.", "The remaining notes are on the crystal's structure and ground state.", "The crystal lies 25 meV per atom above another structure of this formula, one built by analogy with a form of CaH₆P₂O₉, in space group P-1 too but with its atoms arranged differently."]}, "run_times": {"this_property": ["HSE06 single point with band energies (36 atoms, 18 k-points, bands at 6 k-points): 27 s on 16 vCPUs (AMD EPYC).", "r²SCAN single point with independent-particle optics, 2 runs (36 atoms, 48 k-points): 21 s (1 k-point for the optics, 75 empty bands) and 3.9 min (106 empty bands) on 16 vCPUs (AMD EPYC).", "Together these used 75 vCPU-minutes."]}}